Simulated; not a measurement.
{"formula": "SrAgSF", "space_group": "P4/nmm", "property": "surface energy and band edges", "of": {"face": "(1 0 1)", "termination": "Sr, with AgF at 0.58 Å beneath it as cut"}, "method": {"name": "r²SCAN on a slab, with HSE06 for the band edges that are marked so", "program": "dft", "known_error": "In our tests on ten faces, ionisation energies were on average 0.4 eV off in HSE06 and 0.8 in r²SCAN, and up to 1.1 and 1.7 too low (MgO), and seven faces' affinities 0.3 and 0.4 eV off on average, and up to 0.9 and 1.2; the surface energy is untested."}, "notes": ["The band edges are the crystal's own, and leave out the face's states in the gap.", "The cut breaks 9.9 Sr–S (3.19 Å), 4.9 Ag–Ag (2.88 Å), 4.9 Ag–S (2.69 Å) and 4.9 Sr–F (2.48 Å) bonds per nm², for the two new faces together.", "The Ag–Ag pairs were taken for bonds by their distances alone. Here those atoms are at most weakly bonded to each other, so those pairs are better read as contacts.", "The slab is bare and stoichiometric. A learned potential (PET-OMat) chose its cut and starting positions, from which r²SCAN relaxed it, with its middle held. A reconstruction may have been missed.", "The remaining notes are on the crystal's structure and ground state.", "r²SCAN puts Cu's and Ag's filled d levels too high, so such a compound's gap is typically 0.6 to 1.1 eV too narrow, and can close."], "structure": {"origin_choice": 2, "cell": {"a": 4.066, "c": 9.117}, "sites": [["Ag", "2a", 0.75, 0.25, 0], ["Sr", "2c", 0.25, 0.25, 0.345], ["S", "2c", 0.25, 0.25, 0.8067], ["F", "2b", 0.75, 0.25, 0.5]], "relaxed_in": "r²SCAN", "starting_structure": "a calculated one from the Materials Project", "slab": {"atoms": 40, "thickness_A": 18.6, "surface_cell": {"a": 4.07, "b": 9.98, "gamma": 90.0}}}, "values": {"surface_energy_J_per_m2": 0.75, "ionisation_energy_eV": 3.48, "electron_affinity_eV": 1.79, "ionisation_energy_hse06_eV": 3.87, "electron_affinity_hse06_eV": 1.55, "gap_at_face_eV": 1.33, "filled_surface_states_above_valence_top_eV": 0.36, "tensile_surface_stress_averaged_over_directions_N_per_m": -0.2, "outer_atoms_move_out_from_slab_middle_A": {"Sr": -0.24}}, "ground_state": {"method": "r²SCAN", "program": "dft", "energy_above_hull_meV_per_atom": 0, "magnetic_order": "none"}, "notes_on_the_results": {"notes": ["Another cut of this face gives 0.73 J/m²."]}, "run_times": {"this_property": ["The learned potential PET-OMat, first guess at the structure, which DFT may not use (8 atoms): 11 s on 4 vCPUs (AMD EPYC).", "The learned potential PET-OMat, screening and relaxations of candidate slabs, 3 runs (at most 128 atoms): from 38 s (1 face) to 5.7 min (12 faces) on 16 vCPUs (AMD EPYC), summing to 7.5 min.", "r²SCAN relaxation in a fixed cell, 8 runs (cell with vacuum): from 14 s (24 atoms, 8 k-points, 5 steps) to 42 s (40 atoms, 8 k-points, 8 steps) on 16 vCPUs (AMD EPYC), summing to 3.5 min.", "r²SCAN single point, 11 runs: from 6 s (8 atoms, 80 k-points) to 52 s (32 atoms, 16 k-points, cell with vacuum) on 4 vCPUs (AMD EPYC), summing to 4.4 min.", "r²SCAN single point, 4 runs (cell with vacuum): from 16 s (40 atoms, 15 k-points) to 29 s (48 atoms, 16 k-points) on 16 vCPUs (AMD EPYC), summing to 84 s.", "r²SCAN single point with band energies, 4 runs (cell with vacuum): from 32 s (40 atoms, 15 k-points, bands at 21 k-points) to 58 s (48 atoms, 16 k-points, bands at 28 k-points) on 16 vCPUs (AMD EPYC), summing to 3.0 min.", "r²SCAN single point with band energies, 2 runs (8 atoms, bands at 1 k-point): 5 s (75 k-points) and 6 s (64 k-points) on 4 vCPUs (AMD EPYC).", "HSE06 single point (8 atoms, 64 k-points): 10 s on 16 vCPUs (AMD EPYC).", "HSE06 single point, 4 runs (cell with vacuum): from 2.9 min (24 atoms, 6 k-points) to 4.2 min (32 atoms, 3 k-points) on 16 vCPUs (AMD EPYC), summing to 14 min.", "Together these used 8.3 vCPU-hours.", "These runs were for 4 cuts of its faces together."]}}